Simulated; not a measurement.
{"formula": "AgBi2US6", "space_group": "R3", "property": "effective masses", "method": {"name": "r²SCAN+rVV10 without spin–orbit coupling or phonons, as the bare bands' conductivity masses, averaged over each edge's carriers at 300 K", "program": "The DFT code and BoltzTraP2 26.3.1"}, "notes": ["A carrier's mass is the harmonic mean over directions.", "The distance to the next band is the least at one k-point, among the states within 0.1 eV of the edge.", "The moments are held in their order, which a real crystal may have lost at 300 K. Another order, even of nearly the same energy, can halve or double a heavy mass.", "Values are capped at 50 mₑ. A heavier mass is only rough, and the interpolation's noise can make it far too light.", "In reality an actinide's 5f bands are much changed by spin–orbit coupling and by correlation, which are left out, so the figures for any edge that is made of them are only a rough guide.", "The remaining notes are on the crystal's structure and ground state.", "A partly filled 5f shell has several states in r²SCAN, and a calculation can end in one that is up to 0.1 eV per atom above the lowest, with another gap and another ranking of the magnetic orders.", "The ground state's moments on uranium are the spins alone, without the orbital moments that spin–orbit coupling brings. The real moments on uranium, and their order, may be quite different, or they may vanish.", "r²SCAN puts the filled 5f levels of uranium too high and the empty ones too low, so the real gap may be much wider than r²SCAN's.", "The ground state's two gaps alone don't show whether spin–orbit coupling has inverted the bands.", "With spin–orbit coupling a gap in r²SCAN+rVV10 is usually too narrow, unless the bands are inverted, so it needn't be nearer the real one than the gap without.", "r²SCAN+rVV10 can choose the wrong magnetic order, or give one to a crystal that really has none."], "caution": "Some of these results are doubtful; see the notes after them.", "structure": {"cell": {"a": 6.936, "c": 18.153}, "sites": [["Ag", "3a", 0, 0, 0], ["Bi", "3a", 0, 0, 0.208], ["Bi", "3a", 0, 0, 0.7168], ["U", "3a", 0, 0, 0.5187], ["S", "9b", 0.0076, 0.6287, 0.7762], ["S", "9b", 0.0166, 0.3035, 0.6103]], "relaxed_in": "r²SCAN+rVV10", "starting_structure": "a calculated one from the Alexandria database"}, "values": {"electron_mass_mₑ": 10, "electron_masses_by_direction_mₑ": {"in the ab plane": 7.8, "along c": 32}, "electron_density_of_states_mass_mₑ": 12, "effective_density_of_conduction_states_at_300_K_per_cm3": 1.1e+21, "distance_to_the_next_conduction_band_of_its_spin_eV": 0.08, "hole_mass_mₑ": "over 50", "hole_masses_by_direction_mₑ": {"in the ab plane": "over 50", "along c": "over 50"}, "hole_density_of_states_mass_mₑ": 23, "effective_density_of_valence_states_at_300_K_per_cm3": 2.8e+21, "distance_to_the_next_valence_band_of_its_spin_eV": 0.15}, "ground_state": {"method": "r²SCAN+rVV10", "program": "dft", "energy_above_hull_meV_per_atom": 48, "magnetic_order": "antiferromagnetic"}, "notes_on_the_results": {"notes": ["Holes: 360 mₑ in the ab plane and 370 along c, with a harmonic mean of 360. Their density-of-states mass, with all bands and valleys, is 23.3 mₑ. At the edge's own wavevector, the next band of its spin lies 0.22 eV lower. Among the states within 0.1 eV of the edge, that vertical distance falls to about 0.15 eV.", "The magnetic cell is twice as large as the crystal's primitive cell. That folds the bands, so the next band can be the same one, brought from another wavevector."], "on_the_method": {"known_error": "We have no test on magnets or on bands as narrow as its electrons' and holes', whose masses depend strongly on the functional, and whose real carriers often hop as small polarons."}}, "run_times": {"this_property": ["r²SCAN+rVV10 single point with band energies, 6 runs (20 atoms, 81 k-points, spin-polarised): from 15 s (bands at 20 k-points) to 3.7 min (bands at 320 k-points) on 16 vCPUs, summing to 9.0 min.", "BoltzTraP2, band interpolation and Boltzmann transport (20 atoms, 26 bands, 189 irreducible k-points): 5 s on 4 vCPUs (AMD EPYC).", "Together these used 2.4 vCPU-hours."]}}